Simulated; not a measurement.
{"formula": "Hg(AsF6)Br", "space_group": "P1", "property": "lattice thermal conductivity", "of": {"temperature_K": 600}, "method": {"name": "the phonons' Boltzmann equation with three-phonon, four-phonon and isotope scattering, and wave-like tunnelling between branches, on forces from r²SCAN+rVV10", "program": "The DFT code, phono3py 4.13 and FourPhonon 1.3, with our own scripts for the force constants", "known_error": "In our tests near 300 K, some in PBEsol, crystals that were too anharmonic for this method or had imaginary modes came out at 0.3 to 4 times the measured value."}, "notes": ["The crystal is taken as perfectly ordered, and any mixing of its elements on one kind of site, as in a solid solution, would usually lower the conductivity, and greatly if their masses differ widely.", "Wavevectors q are in the reciprocal axes of the conventional cell.", "The values leave out spin–orbit coupling.", "The remaining notes are on the crystal's structure and ground state.", "The gap of a halide in r²SCAN+rVV10 is typically 25 to 35% too narrow, by our tests."], "caution": "Some of these results are doubtful; see the notes after them.", "structure": {"cell": {"a": 4.637, "b": 5.338, "c": 5.906, "alpha": 93.18, "beta": 89.72, "gamma": 100.27}, "sites": [["Hg", "1a", 0, 0, 0], ["As", "1a", 0.9857, 0.4416, 0.6173], ["Br", "1a", 0.4847, 0.9215, 0.1625], ["F", "1a", 0.1316, 0.3633, 0.3584], ["F", "1a", 0.1936, 0.7472, 0.6295], ["F", "1a", 0.2665, 0.3303, 0.7605], ["F", "1a", 0.7074, 0.5467, 0.4842], ["F", "1a", 0.7846, 0.1314, 0.6291], ["F", "1a", 0.8455, 0.511, 0.887]], "relaxed_in": "r²SCAN+rVV10", "starting_structure": "a calculated one from the Alexandria database"}, "values": {"conductivity_W_per_m_K": null}, "ground_state": {"method": "r²SCAN+rVV10", "program": "dft", "energy_above_hull_meV_per_atom": 0, "magnetic_order": "none"}, "notes_on_the_results": {"notes": ["The conductivity isn't settled, since at 600 K the calculated widths of its phonons are on average 50.4% of their frequencies, counting none as over 100%, and we trust this perturbation theory only up to 8%. Without four-phonon scattering, whose calculated rates are unsure once they are so high, the mean width would be 23.5%. The fitted force constants give no imaginary phonon.", "The solution itself came to 1.01 W/(m K), as a mean over directions. That and the figures below may be far off, and count as no values. In our tests, crystals that were too anharmonic mostly came out at 0.4 to 0.9 times their measured conductivities, but CuI at 4 times. The force constants were fitted to the forces in 296 randomly displaced supercells, with Born charges found by perturbation theory with r²SCAN.", "By direction, the solution came to 1.04 W/(m K) along a, 0.91 along b and 1.09 along c, and its principal values are 0.86, 1.02 and 1.14. The lowest lies 24° from the normal to a and c.", "The heat capacity is 2.44 MJ/(m³ K). In displacements as large as classical thermal motion's, the cubic forces are 22% of the harmonic ones. The strongest bonds set that figure, which says little of a loosely held atom. Over all the modes, most of which carry little heat, the phonons' widths are on average 50.4% of their frequencies, and would be 23.5% without four-phonon scattering. Four-phonon collisions make 59% of the scattering of those that carry the heat.", "Half of the heat is carried by phonons below 109 cm⁻¹, and nine tenths below 409, in a spectrum that reaches 738 and whose widest gap runs from 425 to 544. Half is carried by free paths of over 0.26 nm, in modes that hold 2.2% of the heat capacity. Half is carried by phonons that are faster than 1.4 km/s, and half by those that live longer than 0.22 ps. These medians follow whichever modes still carry the heat, so more scattering can raise them.", "By frequency, in steps of 100 cm⁻¹ from zero, the shares of the heat are 50, 16, 5, 11, 13 and 1%, with 5% above 600. By branch, counted from the lowest at each wavevector, the first 6 carry 19, 12, 9, 3, 3 and 2%, and the other 21 together 52%.", "These are the 8 modes with the largest shares of the heat on this mesh of 1,089 wavevectors, each with its number of equivalent wavevectors, its frequency, speed and lifetime, and their joint share: branch 1 at q = (−1/11, 5/11, 1/3), ×2, 1 cm⁻¹, 8.5 km/s, 0.35 ps, 4.1%; branch 1 at q = (0, 1/11, 0), ×2, 7 cm⁻¹, 1.6 km/s, 3.3 ps, 1.9%; branch 3 at q = (1/11, 0, 0), ×2, 24 cm⁻¹, 3.3 km/s, 0.49 ps, 1.6%; branch 2 at q = (0, 1/11, 0), ×2, 10 cm⁻¹, 2.1 km/s, 1.4 ps, 1.5%; branch 3 at q = (0, 0, 1/9), ×2, 15 cm⁻¹, 2.4 km/s, 0.81 ps, 1.3%; branch 3 at q = (0, 1/11, 0), ×2, 14 cm⁻¹, 2.6 km/s, 0.53 ps, 0.9%; branch 2 at q = (1/11, −1/11, 0), ×2, 11 cm⁻¹, 1.6 km/s, 1.3 ps, 0.8%; branch 2 at q = (0, 1/11, −1/9), ×2, 9 cm⁻¹, 1.2 km/s, 2.4 ps, 0.8%. The modes nearest Γ also stand for the longer waves that the mesh misses, so their shares, and those of the lowest frequencies, depend on the mesh. The four-phonon rates are sampled at random, so the lifetime and share of a mode that is scattered mostly that way can be far off.", "It would be 9% higher without four-phonon scattering, the same with one isotope of each element, and the same by relaxation times, which treat every collision as resisting the flow. Tunnelling between modes gives 96% of it, or 0.97 W/(m K), which is left out of the shares of the heat above. In grains of 100 nm, whose walls scatter every phonon, it is 1.01 W/(m K), or 100% as much. That includes 0.97 W/(m K) of tunnelling, which was calculated again with the walls' scattering added to the modes' widths. Of the heat in those grains, tunnelling aside, half is carried below 114 cm⁻¹ and nine tenths below 410, and the lowest three branches carry 40%. With tunnelling, the conductivity within such a grain is 1.04 W/(m K) along a, 0.91 along b and 1.09 along c. Tunnelling isn't calculated again for the mean values without four-phonon scattering and with one isotope of each element, but is held at 0.97 W/(m K).", "By the fitted force constants, the lowest optical mode at Γ is 32 cm⁻¹, with 54% of its kinetic energy on Br and 39% on Hg; and the lowest mode of the waves that double the cell, at q = (0, 1/2, 1/2), is 4 cm⁻¹, with 43% of its kinetic energy on Br, 24% on Hg, 20% on F and 13% on As. Under 40 cm⁻¹ the fit can be off by tens of cm⁻¹, and can hide a weak instability. A mode can be low because its atoms are heavy, so these shares needn't show which atom is held most loosely.", "At 600 K its phonons are strongly damped. Heat then also shifts their frequencies, which is left out, and can change the value by a third or more.", "Its harmonic spectrum, by frozen waves, leaves it unsettled whether any mode is imaginary. The lowest came out at 7i cm⁻¹ at q = (1/2, 1/2, 1/2)."]}, "run_times": {"this_property": ["Drawing of randomly displaced supercells: 2 s on 4 vCPUs (AMD EPYC).", "r²SCAN+rVV10 single point, 110 runs: from 5 s (45 atoms, 6 k-points) to 23 s (45 atoms, 9 k-points) on 16 vCPUs, summing to 19 min.", "r²SCAN+rVV10 single point, 190 runs: from 9 s (27 atoms, 2×2×2 k-mesh) to 26 s (36 atoms, 2×2×2 k-mesh) on 4 vCPUs (Intel Xeon), summing to 51 min.", "r²SCAN DFPT permittivity and Born charges with their ground state (9 atoms, 120 k-points, further k-points of its own for the field's response): 2.6 min on 16 vCPUs (Intel Xeon).", "phono3py and FourPhonon, phonon Boltzmann transport with three-phonon scattering and randomly sampled four-phonon processes, after a fit of force constants to given forces (9 atoms, 1,089 three-phonon q-points): 13 min on 16 vCPUs (AMD EPYC).", "Together these used 13 vCPU-hours."]}}